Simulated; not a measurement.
{"property": "core-level binding energies and their shifts (XPS)", "surface": "hydroxylated bixbyite Y₂O₃(111), with 3.1 bridging OH per nm²", "species": "What this step leaves on the surface.", "step": "Surface group's replacement, on hydroxylated bixbyite Y₂O₃(111), with 3.1 bridging OH per nm²: MeSO₃H replaces a surface OH with O₃SMe, releasing H₂O", "equation": "OH* + MeSO₃H → O₃SMe* + H₂O", "notation": "A star marks what is bound to the surface.", "molecules": ["MeSO₃H, methanesulfonic acid", "H₂O, water"], "structure_from": "r²SCAN+rVV10 in our DFT code relaxed it, after a search with a learned potential. In that functional the step's energy is -1.94 eV, where a negative one is downhill. That doesn't show that the step occurs, and the product may have lower forms.", "series": ["Core levels after a step on several surfaces: MeSO₃H replaces a surface OH with O₃SMe, releasing H₂O, changing the surface", "Core levels after a step on hydroxylated bixbyite Y₂O₃(111), with 3.1 bridging OH per nm²: HY replaces a surface OH with Y, releasing H₂O, changing the molecule HY"], "slab": "The slab was cut from the bulk crystal, with 3 trilayers, of which the lowest is held. Water was split on it, at places that were sought with the learned potential PET-MAD and ranked in r²SCAN+rVV10. Its back has the same ending, which is held too. Here its cell has 80 O, 48 Y, 14 H, C and S in all, on 1.94 nm², which makes 0.52 of the added species per nm².", "definition": "A binding energy is the energy that takes one electron out of that atom's core shell, with the other electrons relaxed and the nuclei held, as in the main line of an X-ray photoelectron spectrum (XPS). It counts from the clean face's vacuum level, with the substrate's own lines held where they are on the clean face, as spectra are aligned in practice. A measured spectrum counts from the sample's Fermi level, and so lies several eV lower, so it's the distances between the lines here, the substrate's included, that compare with one. A shift is this line less the other, so that a positive one is a higher binding energy. Its initial-state part is the change in the depth of the shell's Kohn–Sham level without a hole, and its final-state part is the rest, which is negative where the hole is better screened. Satellites, multiplets and vibrations are left out.", "method": "Plane-wave PAW DFT in VASP 6.6.1, in r²SCAN, HSE06 and PBEsol, all on that one structure, with a cutoff of 450 eV, real-space projectors, Gaussian smearing of 0.05 eV, the Γ point, and the Coulomb kernel cut off across the vacuum. The PAW files are O, Y_sv, H, C and S_GW. Each energy is the difference of two self-consistent total energies, with and without the hole (ΔSCF). The hole is spherical and has no spin, and the rest of the core is frozen. The runs have no spin. The electron leaves the slab. Our own classical correction turns the thin slab, with a hole in every cell, into a thick solid with one hole. It treats the hole as a charge in a layered dielectric (after Komsa and Pasquarello, Phys. Rev. Lett. 110, 095505, 2013), whose permittivity is the slab's own answer to a field in r²SCAN. With a hole the bands' fillings are held, with few or no empty bands, so VASP's warnings of too few bands and of their order are expected. The energy is minimised until a step gains under 3 meV, or for at most 16 steps (twice, if those still gain over 30), in PBEsol from the ground state's orbitals, and then in each other functional from the last one's. That aims at the state which grows out of the ground state, though where the hole pulls an empty level down, electrons can drift into it. Charges are Bader's, from critic2, and count the hole's own. They're only a rough guide to a shift, since a hole makes its atom's basin swell, and the border between two atoms of one element moves easily. So a species' gain of Bader electrons overstates what the hole draws from the slab, most of all where its atom is bonded to the surface. A bond here is a distance within about 0.4 Å of the sum of two covalent radii.", "scale": "The calculation gives only differences, so each functional is made to match one measured line of each element, which no shift depends on: O 1s at 539.9 eV in H2O gas (as given by Ozaki et al., 2016); S 2p3/2 at 170.2 eV in H2S gas (as given by Jolly, 1980); C 1s at 290.84 eV in CH4 gas (as given by Wang and Chong, 2025); Y 3d5/2 at 155.8 eV from the Fermi level in yttrium (as given by the X-Ray Data Booklet), with HSE06 made to match r²SCAN on YCp3 gas instead. ", "known_errors": "Our lab check was on OH, water and small molecules on oxides, half of them on TiO₂. r²SCAN missed 14 measured shifts between two lines of one element in one sample by 0.30 eV on average, or 11% of their mean size (HSE06 by 0.31 eV and PBEsol by 0.29 eV), and by 1.1 at most, and had the right sign in 14 of the 14 of 0.2 eV or more. It missed 4 distances between lines of unlike elements by 0.34 eV on average, or 0.16% (HSE06 by 0.26 eV and PBEsol by 0.53 eV), and by 0.5 at most. That met our own marks. It had no case like this one, with such a species on this sort of substrate, so these values' errors may be larger. A transition metal's own line in a compound is less sure: r²SCAN missed 6 measured shifts of Ti, Cr, Fe and Co between gases by 0.45 eV on average, or 18% (HSE06 by 0.30 eV). The scale of Y is set in a metallic crystal, and carries over to other materials less well. On such scales r²SCAN's binding energies of gases were off from measurements by -0.1 to +0.1 eV for Sn, -1.2 to -0.3 eV for Ti, -1.1 to -0.3 eV for Cr, +0.3 to +0.4 eV for Fe and +0.2 to +0.9 eV for Co (at most 0.3%), and no other element was tested. A distance between such a line and another element's has that error too, and shifts between like compounds should be surer. On the molecules by which we chose the PAW files, r²SCAN's shifts differed on average from those of all-electron PySCF, whose whole core relaxes, by 0.03 eV for O (2%; 8 molecules; 0.05 eV in the final-state part alone), 0.29 eV for S (6%; 6 molecules; 0.05 eV in the final-state part alone), 0.05 eV for C (1%; 10 molecules; 0.03 eV in the final-state part alone) and 0.01 eV for Y (1%; 3 molecules; 0.03 eV in the final-state part alone). In tests on a few insulators and semiconductors, a line moved by 0.03 eV on average and 0.16 at most with the holes twice as far apart, at the same coverage (21 holes, in PBEsol); by 0.03 eV on average and 0.10 at most with a thicker slab (9 holes, in PBEsol); by 0.01 eV on average and 0.08 at most with a finer k-mesh (15 holes, in PBEsol); by 0.03 eV on average and 0.13 at most with a cutoff of 600 eV and exact projectors (9 holes, in r²SCAN). Between our thin slabs of one compound, the distance of the substrate's own lines from each other varies by up to about 0.4 eV (0.7 in SrTiO₃). No shift of a surface species from a free molecule was checked against measurements, and such a one also has the error of the face's vacuum level. The lines are for this coverage, and include the field of the species in the other cells. In three PBEsol tests outside metals, a quarter of the coverage moved a line by 0.14 to 0.37 eV, or 14 to 27% of the species' change to the vacuum level. A line also depends on its structure: bonds 0.02 Å shorter moved one molecule's Hf 4f by 0.22 eV.", "substrate": {"about": "Its own lines are of a hole on one atom near the clean slab's middle, which is only 4 Å under its outermost atoms, moved by their initial-state shifts to the mean of that element's atoms there.", "binding_energy_eV": {"Y 3d5/2": {"r²SCAN": 159.92, "HSE06": 160.01, "PBEsol": 159.85}, "O 1s": {"r²SCAN": 532.89, "HSE06": 532.81, "PBEsol": 533.15}}, "standard_deviation_of_those_atoms'_levels_in_r²SCAN_eV": {"Y": 0.16, "O": 0.09}, "electronic_permittivity_in_the_slab's_middle_in_r²SCAN": 3.9, "change_of_the_vacuum_level_from_the_clean_face's_in_r²SCAN_eV": -0.13}, "lines": [{"line": "O 1s", "atom": "O1", "which_is": "O in CH3O3S, bonded to S, and to Y of the surface", "atoms_like_it_with_itself": 3, "bond_lengths_ang": {"S": [1.46], "surface Y": [2.43]}, "height_over_the_clean_face's_outermost_heavy_atom_ang": 0.8, "binding_energy_eV": {"r²SCAN": 536.76, "HSE06": 536.75, "PBEsol": 536.76}, "shifts": [{"from": "the substrate's own line", "eV": {"r²SCAN": 3.86, "HSE06": 3.95, "PBEsol": 3.61}, "initial-state_part_in_r²SCAN_eV": 2.44, "final-state_part_in_r²SCAN_eV": 1.42}, {"from": "free MeSO3H's O bonded to S", "eV": {"r²SCAN": -1.68, "HSE06": -1.69, "PBEsol": -1.76}, "initial-state_part_in_r²SCAN_eV": -0.29, "final-state_part_in_r²SCAN_eV": -1.39}], "in_r²SCAN": {"bader_charge_without_and_with_the_hole_e": [-1.39, -0.78], "species'_gain_of_bader_electrons_with_the_hole": 0.12, "range_of_the_like_atoms'_initial-state_shifts_from_this_one_eV": [-0.03, 0.07], "correction_for_the_hole's_images_already_included_eV": 1.9}}, {"line": "S 2p3/2", "atom": "S2", "which_is": "S in CH3O3S, bonded to 3 O and C", "atoms_like_it_with_itself": 1, "bond_lengths_ang": {"O": [1.46, 1.46, 1.47], "C": [1.76]}, "height_over_the_clean_face's_outermost_heavy_atom_ang": 1.3, "binding_energy_eV": {"r²SCAN": 173.21, "HSE06": 173.41, "PBEsol": 172.83}, "shifts": [{"from": "free MeSO3H's S bonded to 3 O and C", "eV": {"r²SCAN": -1.66, "HSE06": -1.67, "PBEsol": -1.72}, "initial-state_part_in_r²SCAN_eV": -0.36, "final-state_part_in_r²SCAN_eV": -1.3}], "in_r²SCAN": {"bader_charge_without_and_with_the_hole_e": [3.25, 2.42], "species'_gain_of_bader_electrons_with_the_hole": 0.13, "correction_for_the_hole's_images_already_included_eV": 1.94}}, {"line": "C 1s", "atom": "C3", "which_is": "C in CH3O3S, bonded to 3 H and S", "atoms_like_it_with_itself": 1, "bond_lengths_ang": {"H": [1.09, 1.09, 1.09], "S": [1.76]}, "height_over_the_clean_face's_outermost_heavy_atom_ang": 3.0, "binding_energy_eV": {"r²SCAN": 290.79, "HSE06": 290.87, "PBEsol": 290.73}, "shifts": [{"from": "free MeSO3H's C bonded to 3 H and S", "eV": {"r²SCAN": -1.34, "HSE06": -1.34, "PBEsol": -1.37}, "initial-state_part_in_r²SCAN_eV": -0.42, "final-state_part_in_r²SCAN_eV": -0.92}], "in_r²SCAN": {"bader_charge_without_and_with_the_hole_e": [-0.18, -1.18], "species'_gain_of_bader_electrons_with_the_hole": 0.1, "correction_for_the_hole's_images_already_included_eV": 2.11}}, {"line": "Y 3d5/2", "atom": "Y4", "which_is": "surface Y bonded to 5 O, and to O of the species", "atoms_like_it_with_itself": 3, "bond_lengths_ang": {"O": [2.23, 2.25, 2.27, 2.27, 2.28], "species O": [2.43]}, "height_over_the_clean_face's_outermost_heavy_atom_ang": -1.5, "binding_energy_eV": {"r²SCAN": 160.14, "HSE06": 160.25, "PBEsol": 160.05}, "shifts": [{"from": "the substrate's own line", "eV": {"r²SCAN": 0.22, "HSE06": 0.23, "PBEsol": 0.2}, "initial-state_part_in_r²SCAN_eV": 0.18, "final-state_part_in_r²SCAN_eV": 0.04}], "in_r²SCAN": {"bader_charge_without_and_with_the_hole_e": [2.21, 2.53], "range_of_the_like_atoms'_initial-state_shifts_from_this_one_eV": [-0.03, 0.18], "correction_for_the_hole's_images_already_included_eV": 1.65}}], "agreement_of_the_functionals": {"shifts_whose_sign_they_agree_on": 5, "shifts_whose_sign_they_disagree_on": 0, "their_mean_span": "0.11 eV, or 6% of the shifts' mean size"}, "clean_face's_top_atoms'_binding_energies_in_r²SCAN_eV": ["O bonded to H and 3 Y, 0.0 Å deep: 535.30", "O bonded to H and 3 Y, 0.1 Å deep: 535.96", "Y bonded to 6 O, 1.6 Å deep: 160.32", "O bonded to 3 Y, 0.6 Å deep: 532.53", "Y bonded to 5 O, 1.2 Å deep: 160.03", "O bonded to 4 Y, 1.8 Å deep: 532.79"], "structure": {"about": "In Å, with z along the outward normal. The atoms with lines are numbered, and the rest of the species and the slab's nearest atoms follow.", "cell_ang": [[14.966, 0.0, 0.0], [-7.483, 12.961, 0.0], [0.0, 0.0, 24.0]], "atoms": ["O1 0.00 0.00 0.00", "S2 -1.20 -0.66 0.52", "C3 -1.05 -0.66 2.27", "Y4 0.54 0.56 -2.31", "O -1.31 -2.06 0.11", "O -2.43 0.09 0.21", "H -0.96 0.37 2.60", "H -0.16 -1.23 2.53", "H -1.94 -1.13 2.68", "O 2.66 1.18 -2.63", "O 0.50 2.72 -1.67", "O 0.69 0.41 -4.57", "O 0.51 -1.69 -2.57", "O -1.60 1.12 -2.87", "Y -1.31 -3.09 -2.06", "Y -3.48 0.31 -1.94", "H -3.13 2.47 -0.02", "O -3.32 2.56 -0.96", "O 0.40 -4.36 -1.61", "O -2.99 -1.64 -2.76", "O -3.18 -4.29 -1.58", "Y -1.31 1.29 -5.12", "O -5.31 -0.82 -1.43", "Y -1.45 3.41 -2.24", "Y 2.66 1.45 -4.95", "Y 2.53 3.44 -2.06", "Y 0.31 -1.80 -4.91"]}, "run_times": ["the ground state of a slab in VASP, in PBEsol and then r²SCAN and then HSE06, with its answer to a field (144 atoms): 4,660 s on 16 vCPUs (AMD EPYC).", "a core hole of a slab in VASP, in PBEsol and then r²SCAN and then HSE06, 4 runs (144 atoms): 2,774 to 3,993 s each on 16 vCPUs (AMD EPYC, Intel Xeon)."]}